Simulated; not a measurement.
{"formula": "Zn2SiO4", "space_group": "Pnma", "property": "point defect", "of": {"defect": "Li on Zn's site"}, "method": {"name": "r²SCAN supercell at one k-point, searched from several starting structures in PBEsol, corrected for its size, and set against HSE06's band edges", "program": "VASP 6.6.1, with our DFT code for the band edges and the permittivity, and pydefect 0.10.1 for the correction", "known_error": "Twenty-four acceptors' levels were 0.26 eV from measured ones on average, and mostly too deep, and localised holes were up to 0.8 eV too deep; formation energies were 0.5 eV off for Schottky and Frenkel pairs, nearly all in halides, and a like calculation of neutral oxygen vacancies was 0.8 eV off."}, "notes": ["Charges from +1 to −1 were calculated, in a supercell of 112 atoms whose images lie 12.1 Å apart. There, at one mean-value k-point, away from Γ, VASP relaxed nine defect structures with PBEsol, and then, with r²SCAN, the best at each charge that the defect held. A relaxation stops, often at its first step in the second functional, once it is predicted to gain under 4 meV more in the first or 8 meV in the second, and that gain is counted. One that runs out of steps may have up to 50 meV left. The size correction (after Kumagai and Oba) uses a static permittivity of 6.2 to 6.8 by axis.", "The remaining notes are on the crystal's structure and ground state.", "The measured crystal that matches it was made under high pressure, and may be only metastable at normal pressure.", "A real form can lie above another if it is made at high pressure or temperature. DFT can also misrank two forms, as r²SCAN puts rutile above anatase, and hcp Co above bcc.", "The gap in r²SCAN is typically 20 to 30% too narrow, by our tests."], "caution": "Some of these results are doubtful; see the notes after them.", "structure": {"cell": {"a": 10.279, "b": 6.657, "c": 5.064}, "sites": [["Zn", "8d", 0.156, 0.0004, 0.1755], ["Si", "4c", 0.4079, 0.25, 0.1767], ["O", "4c", 0.0606, 0.25, 0.2383], ["O", "4c", 0.3878, 0.25, 0.8567], ["O", "8d", 0.1629, 0.5497, 0.795]], "relaxed_in": "r²SCAN", "starting_structure": "a measured one from the Crystallography Open Database"}, "values": {"host_band_gap_eV": 4.71, "stable_charges": [0, -1], "further_charges_may_be_stable": true, "transition_levels": [{"charges": "0/-1", "above_valence_band_eV": 1.49, "below_conduction_band_eV": 3.22, "kind": "hole localised at the defect"}], "formation_energy_with_fermi_level_at_valence_band_top_eV": {"0": 1.81, "-1": 3.29}, "formation_energy_with_fermi_level_in_mid_gap_eV": 0.94, "growth_for_these_energies": {"favours_the_defect": "most", "chemical_potentials_from_elements_at_0_K_eV": {"Li": -3.22, "Zn": -2.24}, "in_equilibrium_with": ["O₂ gas at 1000 K and 1 bar", "solid SiO₂ from the Materials Project", "solid Li₂ZnSiO₄ from the Materials Project"]}, "unpaired_electrons": {"0": 1, "-1": 0}, "capture_of_a_carrier": {"charge_before": 0, "captures": "electron", "zero_phonon_line_eV": 3.22, "relaxation_energy_eV": 1.3, "mean_phonon_energy_meV": 69, "huang_rhys_factor": 19.0, "classical_barrier_to_nonradiative_capture_eV": 0.7, "emission_peak_if_radiative_eV": 1.91, "emission_width_at_300_K_eV": 0.76}}, "ground_state": {"method": "r²SCAN", "program": "our DFT code", "energy_above_hull_meV_per_atom": 14, "magnetic_order": "none"}, "notes_on_the_results": {"notes": ["Aligned by the mean electrostatic potential, HSE06's valence-band top lies 0.92 eV below r²SCAN's, and its conduction-band bottom 0.41 eV above r²SCAN's, whose gap is 3.37 eV with the supercell's settings. Unless it is said below, a deep level stays put while those edges move, so its depth changes by that edge's shift.", "At the level (0/−1) the hole is localised on a single O (one with 1 Li, 1 Si and 1 Zn neighbours). Its energy is taken from the orbital that it empties, in the distorted cell with that orbital filled, since r²SCAN would spread it out, and moves with the valence-band top from r²SCAN to HSE06. It isn't known whether the defect can turn positive, since no starting structure put a second hole into the first one's distortion.", "At a charge of −1, it has 4 O at 1.97 Å, where Zn had 4 O at 1.96 to 1.98 Å. At a charge of 0 the defect has the localised hole. 67% of its orbital is on one O, with 25% on another O nearby. The first O's bond to Si, of 1.61 Å, lengthens by 0.06 Å, its bond to Zn, of 1.93 Å, lengthens by 0.10 Å, and its bond to Li, of 1.96 Å, lengthens by 0.14 Å.", "At a charge of 0 the defect can capture an electron from the conduction-band bottom, which frees 3.22 eV. The atoms then move, by 2.6 amu^½ Å in mass-weighted distance, and give 1.30 eV to phonons, so the emission peaks at 1.91 eV. Of that relaxation, 0.32 eV is the correction for the cell's size, mostly for the ions' polarisation beyond it. The motion and its forces are only those within the cell. By the forces that set off that motion, the phonons' mean energy is 69 meV, and so the Huang–Rhys factor is 19. That makes the band 0.70 eV wide at half its height in the cold, and 0.76 eV at 300 K. The two states' parabolas cross 0.70 eV up, which is the classical barrier to capture without light. Any error in HSE06's gap passes into these energies. Stiff modes rule the phonons' mean energy, so the Huang–Rhys factor is a lower bound. In our tests in GaN, this method's emission peaks were 0.15 to 0.9 eV too low.", "By this method a hole also traps itself in the perfect crystal, by 0.57 eV, so no more than the rest of its depth binds it to the defect.", "With the Fermi level at the valence-band top, the formation energy is 3.49 eV at a charge of +1. By these runs that charge is never stable, and in a larger cell the defect may not keep it.", "O₂ is taken as no richer than at 1000 K and 1 bar, and all else is at 0 K. With the Fermi level less than 1.41 eV below the conduction-band bottom its energy is below zero, so it would form until it had pushed the Fermi level back.", "Only the nearest neighbours are listed, so longer bonds may be left out. HSE06 often makes so wide a gap too narrow, by a few tenths of an eV or, in the widest, by over 2 eV, so levels may lie further from one edge or both than is given, and one just inside the true gap may be missed. The edges' error also passes into the formation energies of charged states, and of those with a shallow or localised carrier.", "The remaining notes are on the crystal's structure and ground state.", "The crystal lies 14 meV per atom above another structure of this formula, a measured one (COD 9007627) in space group R-3."]}, "run_times": {"this_property": ["Our DFT code, r²SCAN single point (28 atoms, 36 k-points): 15 s on 4 vCPUs (AMD EPYC).", "Our DFT code, HSE06 single point (28 atoms, 18 k-points): 49 s on 16 vCPUs (AMD EPYC).", "Our DFT code, r²SCAN single point with band energies (28 atoms, 64 k-points, bands at 4 k-points): 20 s on 4 vCPUs (AMD EPYC).", "Our DFT code, r²SCAN DFPT Γ-point phonons, permittivity and Born charges with their ground state (28 atoms, 36 k-points, further k-points of its own for the field's response): 82 s on 16 vCPUs (AMD EPYC).", "pydefect, finite-size charge corrections, 15 runs: 2 to 4 s each on 4 vCPUs (AMD EPYC), summing to 42 s.", "Its runs, timed or not, include those on the perfect crystal, and any on an element, but not those behind its hull of competing phases."]}}